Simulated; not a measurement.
{"formula": "Na3Cu2O4", "space_group": "P2_1/c", "property": "Bader charges", "method": {"name": "r²SCAN, with Bader's analysis of the density", "program": "our DFT code", "known_error": "In our tests on over 100 crystals, our DFT code's and VASP's mean charges of an element differed by 0.01 e in the median, and by about 0.3 e at most, in perchlorates, where our DFT code's match a calculation with all the electrons."}, "notes": ["Sites are numbered by element in the order of the structure's list, and are given only where an element's atoms differ by 0.05 e or more.", "A Bader charge is not an oxidation state: in a salt it's usually smaller, and in an alloy it also counts how the atoms share the space.", "Our own script averages the atoms' charges, and gives any maximum of the density on a bond between two like atoms of a non-metal or metalloid to those atoms.", "The remaining notes are on the crystal's structure and ground state.", "r²SCAN can choose the wrong magnetic order, or give one to a crystal that really has none."], "caution": "The crystal's structure or ground state is in some doubt; see the notes after the results.", "values": {"mean_charges_e": {"Na": 0.87, "Cu": 1.09, "O": -1.2}, "charges_of_unlike_sites_e": {"Cu1": 1.0, "Cu2": 1.18}, "mean_basin_volumes_Å3": {"Na": 8.7, "Cu": 13.6, "O": 16.2}}, "structure": {"cell": {"a": 5.641, "b": 11.023, "c": 8.227, "beta": 112.77}, "sites": [["Na", "4e", 0.1031, 0.0811, 0.3785], ["Na", "4e", 0.1082, 0.698, 0.8764], ["Na", "4e", 0.134, 0.1097, 0.9533], ["Cu", "4e", 0.4653, 0.5799, 0.2243], ["Cu", "4e", 0.4976, 0.6685, 0.736], ["O", "4e", 0.2381, 0.0567, 0.6945], ["O", "4e", 0.2368, 0.7182, 0.1706], ["O", "4e", 0.274, 0.5438, 0.7122], ["O", "4e", 0.2821, 0.206, 0.2342]], "relaxed_in": "r²SCAN", "starting_structure": "a calculated one from the Materials Project"}, "ground_state": {"method": "r²SCAN", "program": "our DFT code", "energy_above_hull_meV_per_atom": 0, "magnetic_order": "antiferromagnetic"}, "notes_on_the_results": {"notes": ["The remaining notes are on the crystal's structure and ground state.", "Against the structure on which the magnetic orders were first compared, the lowest one's relaxation shifts atoms by up to 0.06 Å.", "Without a U, the gap in r²SCAN of a compound with moments on an open d shell can be several times too narrow."]}, "run_times": {"this_property": ["Our DFT code, r²SCAN single point with Bader charges (72 atoms, 120 k-points, spin-polarised): 16 min on 16 vCPUs (AMD EPYC)."]}}